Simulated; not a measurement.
{"material": "amorphous Si₆₈Al₂₆Ca₆ oxynitride with 45% N", "nominal_atomic_percent": {"Al": 10.49, "Ca": 2.42, "N": 26.84, "O": 32.8, "Si": 27.45}, "how_its_cells_were_made": "The learned potential PET-MAD-S 1.6 cooled 6 melts of about 98 atoms (starting temperature 4000 to 4400 K) at 87 to 97 K/ps, with its pressure corrected to DFT's, to 45% of their starting temperature, and then to 300 K in a few ps. VASP, in r²SCAN+rVV10 without spin, then relaxed each glass's atoms and volume at 0 K. Springs kept the hot anions from pairing. So fast a quench leaves more disorder than a real glass has, and the composition may really crystallise or unmix.", "cells": 6, "density": {"method": "The volume that VASP's r²SCAN+rVV10 gave after the learned potential's quench.", "known_error": "It was 4% from the measured density (root mean square) in 45 oxide glasses and dense films.", "g_per_cm3": 2.87}, "thermal_conductivity": {"method": "Calculated by the harmonic theory of Allen and Feldman, in r²SCAN+rVV10 without spin, by our plane-wave PAW DFT code. That relaxed each cell's atoms again at its volume, to 0.003 eV/Å, and found its force constants by perturbation theory, at 500 eV and Γ. They were interpolated to 4×4×4 wavevectors, with the long-ranged forces of the Born charges. A mode's diffusivity sums its couplings to the others by the heat flux, and we gave that sum's delta function a Gaussian's standard deviation of 1.6 to 1.7 meV, which is four spacings of the lower half of the modes. The modes have Bose–Einstein statistics, and the structure is frozen at every temperature. Anharmonicity, the long free paths of sound waves, any electrons' heat and a film's interfaces are left out.", "known_error": "It usually reads low, and it failed its check on films. For about 55 bulk oxide glasses at room temperature, it gave a median 0.8 of the measured value, and 0.65 to 1.1 for eight in ten. About a quarter of those were measured as diffusivities, which we multiplied by our own heat capacities. For 19 oxide and nitride films the median was 0.8 too, but that range was 0.5 to 1.6, and it predicted the changes between one laboratory's films no better than assuming none. In–Zn and In–Ga–Zn oxides read 0.45 to 0.75, and no oxide of Hf or Zr could be checked. Other temperatures are nearly unchecked, and the cold values can be much lower still, as Si₃N₄'s was at 100 K.", "numerical_tests": "In tests on three to fourteen oxide cells each, other k-points, a higher cutoff or HSE06 moved the value at 300 K by under 2%. Twice the atoms moved Al₂O₃'s by 2%, and SiO₂'s by −1 ± 8%. VASP's force constants, with our own sum, agreed within 3% in two cells.", "cautions": ["Some of these results are doubtful; see the notes after them."], "at_300_k_w_per_m_k": 1.17, "its_standard_error_over_the_cells": 0.03, "by_cell_at_300_k_w_per_m_k": {"1": 1.17, "2": 1.14, "3": 1.29, "4": 1.11, "5": 1.19, "6": 1.15}, "thermal_diffusivity_at_300_k_mm2_per_s": 0.567, "by_temperature_w_per_m_k": {"100 K": 0.477, "150 K": 0.736, "200 K": 0.927, "250 K": 1.07, "300 K": 1.17, "400 K": 1.32, "500 K": 1.4, "600 K": 1.46}, "notes_on_the_results": {"cautions": ["In cell 3, halving or doubling the Gaussian changes the value at 100 K by 11%."]}}, "minimum_thermal_conductivity": {"method": "Cahill and Pohl's formula, for comparison, with the speeds of sound from Voigt's averages of VASP's r²SCAN+rVV10 elastic constants. For those a learned potential proposed how the ions follow a strain.", "known_error": "For about 75 oxides and nitrides, the value at 300 K was a median 1.0 times the measured one, and 0.7 to 1.6 for eight in ten. Such cells' Young's moduli average about a fifth under the measured ones, so the speeds are probably a tenth low.", "longitudinal_and_transverse_speeds_km_per_s": [8.17, 4.62], "at_300_k_w_per_m_k": 1.4, "at_high_temperature_w_per_m_k": 1.9}, "thermodynamics": {"method": "Our harmonic sums over the same r²SCAN+rVV10 modes of our DFT code, at constant volume.", "known_error": "They weren't checked against measurements. They leave out anharmonicity, expansion, the glass transition and the configurational entropy.", "heat_capacity_j_per_g_k": {"100 K": 0.212, "150 K": 0.368, "200 K": 0.506, "250 K": 0.624, "300 K": 0.722, "400 K": 0.868, "500 K": 0.963, "600 K": 1.03}, "vibrational_entropy_at_300_k_j_per_k_and_mole_of_atoms": 12.3, "zero_point_energy_mev_per_atom": 102.0}, "vibrations": {"method": "Our sums over the same harmonic r²SCAN+rVV10 modes and Allen–Feldman diffusivities of our DFT code, with the cells pooled. A participation ratio is 1 where all atoms share a mode's energy equally.", "known_error": "They weren't checked against measurements. In four cells of various glasses, VASP's wavenumbers agreed within about 5 cm⁻¹ (root mean square). So small a cell describes the lowest band poorly, and overstates a localised mode's participation ratio.", "columns": ["per cent of the modes", "their mean diffusivity in mm²/s", "per cent of the conductivity at 300 K", "their mean participation ratio at Γ", "per cent of the infrared intensity at Γ, by the Born charges of every cell"], "by_wavenumber_per_cm": {"0 to 100": [2.5, 1.284, 9.3, 0.27, 0.2], "100 to 200": [10.1, 0.796, 22.9, 0.41, 1.0], "200 to 300": [13.2, 0.682, 23.7, 0.46, 2.2], "300 to 400": [13.6, 0.59, 19.0, 0.48, 4.6], "400 to 500": [11.4, 0.45, 10.6, 0.47, 8.1], "500 to 600": [8.4, 0.404, 5.9, 0.4, 6.2], "600 to 700": [8.1, 0.32, 3.6, 0.34, 8.4], "700 to 800": [7.9, 0.215, 1.9, 0.27, 11.3], "800 to 900": [6.8, 0.167, 1.0, 0.18, 18.7], "900 to 1000": [7.6, 0.219, 1.1, 0.19, 21.1], "1000 to 1100": [6.2, 0.238, 0.7, 0.16, 11.5], "1100 to 1200": [3.5, 0.232, 0.3, 0.09, 5.3], "1200 to 1300": [0.7, 0.084, 0.0, 0.03, 1.3]}}, "dielectric_response": {"method": "Perturbation theory in r²SCAN+rVV10 by our DFT code, on a shifted 2×2×2 mesh, with the ions' part from the harmonic modes at Γ. One soft mode can dominate that part in a cell, so these are medians over every cell.", "known_error": "These weren't themselves checked against measurements. In 356 oxide cells both constants were a median 2% above those of a method in VASP, whose static constant erred by about 25% against measured oxides. That one was 1.6 to 1.8 times too high for five of nine films with much La or Zr, and only 0.4 to 0.6 of the four highest measured constants, those of Nb₂O₅, SrTa₂O₆, LaLuO₃ and a bismuth borate.", "electronic_dielectric_constant": 3.16, "static_dielectric_constant": 7.44, "mean_born_charges_e": {"Al": 2.74, "Ca": 2.47, "N": -2.22, "O": -1.91, "Si": 3.17}}, "run_times": ["r²SCAN+rVV10 relaxation, perturbation theory with a field and Allen–Feldman sums in our DFT code, 6 runs (97 to 101 atoms): 293 to 436 s each on 16 vCPUs (AMD EPYC)."]}